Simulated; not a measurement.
{"formula": "Cu2HgSiSe2S2", "space_group": "Fmm2", "property": "lattice thermal conductivity", "of": {"temperature_K": 600}, "method": {"name": "the phonons' Boltzmann equation with three-phonon, four-phonon and isotope scattering, and wave-like tunnelling between branches, on forces from r²SCAN", "program": "The DFT code, phono3py 4.13 and FourPhonon 1.3, with our own scripts for the force constants", "known_error": "In our tests near 300 K, some in PBEsol, crystals that were too anharmonic for this method or had imaginary modes came out at 0.3 to 4 times the measured value."}, "notes": ["Se and S are ordered here on sites with like surroundings, over which a real sample may mix them at random. The conductivity is the ordered model's. Scattering by disorder is left out, so the disordered alloy's may be several times lower, above all where it mixes unlike masses.", "Wavevectors q are in the reciprocal axes of the conventional cell.", "The values leave out spin–orbit coupling.", "The remaining notes are on the crystal's structure and ground state.", "r²SCAN puts Cu's and Ag's filled d levels too high, so such a compound's gap is typically 0.6 to 1.1 eV too narrow, and can close."], "caution": "Some of these results are doubtful; see the notes after them.", "structure": {"cell": {"a": 7.92, "b": 7.962, "c": 10.574}, "sites": [["Cu", "8b", 0.25, 0.25, 0], ["Hg", "4a", 0, 0, 0.2376], ["Si", "4a", 0, 0, 0.7272], ["Se", "8c", 0, 0.2195, 0.8681], ["S", "8d", 0.2167, 0, 0.6043]], "relaxed_in": "r²SCAN", "starting_structure": "a calculated one from the Open Quantum Materials Database"}, "values": {"conductivity_W_per_m_K": null}, "ground_state": {"method": "r²SCAN", "program": "dft", "energy_above_hull_meV_per_atom": 23, "magnetic_order": "none"}, "notes_on_the_results": {"notes": ["The conductivity isn't settled, since in displacements as large as thermal motion's at 600 K the cubic forces are 30.7% of the harmonic ones, and we trust force constants of the lattice at rest only up to 30%. The fitted force constants give no imaginary phonon.", "Its phonons' widths are on average 10.0% of their frequencies, where we trust this perturbation theory only up to 8%. Without four-phonon scattering, whose calculated rates are unsure once they are so high, the mean width would be 5.9%. The solution itself came to 0.57 W/(m K), as a mean over directions. That and the figures below may be far off, and count as no values. In our tests, crystals that were too anharmonic mostly came out at 0.4 to 0.9 times their measured conductivities, but CuI at 4 times. The force constants were fitted to the forces in 178 randomly displaced supercells, with Born charges found by perturbation theory with r²SCAN.", "By direction, the solution came to 0.60 W/(m K) along a, 0.66 along b and 0.44 along c.", "The heat capacity is 1.94 MJ/(m³ K). In displacements as large as classical thermal motion's, the cubic forces are 31% of the harmonic ones. The strongest bonds set that figure, which says little of a loosely held atom. Over all the modes, most of which carry little heat, the phonons' widths are on average 10.0% of their frequencies, and would be 5.9% without four-phonon scattering. Four-phonon collisions make 41% of the scattering of those that carry the heat.", "Half of the heat is carried by phonons below 35 cm⁻¹, and nine tenths below 93, in a spectrum that reaches 492 and whose widest gap runs from 305 to 379. Half is carried by free paths of over 3.4 nm, in modes that hold 0.91% of the heat capacity. Half is carried by phonons that are faster than 1.6 km/s, and half by those that live longer than 2.4 ps. These medians follow whichever modes still carry the heat, so more scattering can raise them.", "By frequency, in steps of 20 cm⁻¹ from zero, the shares of the heat are 36, 16, 18, 12, 8, 2, 0, 1 and 1%, with 5% above 180. By branch, counted from the lowest at each wavevector, the first 6 carry 17, 30, 8, 12, 7 and 6%, and the other 18 together 20%.", "These are the 8 modes with the largest shares of the heat on this mesh of 980 wavevectors, each with its number of equivalent wavevectors, its frequency, speed and lifetime, and their joint share: branch 2 at q = (0, 1/7, 0), ×2, 16 cm⁻¹, 2.4 km/s, 51 ps, 6.8%; branch 2 at q = (1/7, 1/7, 0), ×4, 20 cm⁻¹, 2.0 km/s, 28 ps, 4.5%; branch 2 at q = (0, 1/7, 1/5), ×4, 17 cm⁻¹, 1.7 km/s, 32 ps, 3.8%; branch 2 at q = (1/7, 0, 0), ×2, 16 cm⁻¹, 2.4 km/s, 27 ps, 3.5%; branch 2 at q = (0, 0, 1/5), ×2, 14 cm⁻¹, 2.1 km/s, 29 ps, 3.2%; branch 2 at q = (1/7, 0, 1/5), ×4, 17 cm⁻¹, 1.8 km/s, 24 ps, 3.2%; branch 1 at q = (1/7, 0, 0), ×2, 10 cm⁻¹, 1.6 km/s, 47 ps, 2.8%; branch 1 at q = (0, 1/7, 0), ×2, 9 cm⁻¹, 1.6 km/s, 37 ps, 2.0%. The modes nearest Γ also stand for the longer waves that the mesh misses, so their shares, and those of the lowest frequencies, depend on the mesh. The four-phonon rates are sampled at random, so the lifetime and share of a mode that is scattered mostly that way can be far off.", "It would be 83% higher without four-phonon scattering, 1% higher with one isotope of each element, and 1% lower by relaxation times, which treat every collision as resisting the flow. The rise without four-phonon scattering is more than those collisions' share suggests, partly since it rests on modes with little other scattering, which are sampled coarsely. Tunnelling between modes gives 29% of it, or 0.16 W/(m K), which is left out of the shares of the heat above. Our own correction for the longest sound waves, which phono3py's mesh samples poorly, gives 11% of the conductivity. In grains of 100 nm, whose walls scatter every phonon, it is 0.50 W/(m K), or 88% as much. Of the heat in those grains, tunnelling aside, half is carried below 48 cm⁻¹ and nine tenths below 101, and the lowest three branches carry 46%. With the bulk crystal's tunnelling, the conductivity within such a grain is 0.53 W/(m K) along a, 0.56 along b and 0.39 along c. Tunnelling isn't calculated again for the mean values without four-phonon scattering, with one isotope of each element and in grains, but is held at 0.16 W/(m K).", "By the fitted force constants, the lowest optical mode at Γ is 32 cm⁻¹, moving the atoms mostly along a, with 56% of its kinetic energy on Hg, 22% on Cu and 19% on Se; and the lowest mode of the waves that double the cell, at the zone-boundary point q = (0, 0, 1), is 27 cm⁻¹, moving the atoms mostly along a, with 85% of its kinetic energy on Hg. Under 40 cm⁻¹ the fit can be off by tens of cm⁻¹, and can hide a weak instability.", "At 600 K its phonons are strongly damped. Heat then also shifts their frequencies, which is left out, and can change the value by a third or more.", "A separate calculation of its harmonic spectrum, by frozen waves, found no imaginary mode at its own wavevectors."]}, "run_times": {"this_property": ["Drawing of randomly displaced supercells: 2 s on 4 vCPUs (AMD EPYC).", "r²SCAN single point, 66 runs: from 11 s (40 atoms, 9 k-points) to 24 s (40 atoms, 12 k-points) on 16 vCPUs (AMD EPYC), summing to 18 min.", "r²SCAN single point, 116 runs: from 13 s (24 atoms, 12 k-points) to 51 s (40 atoms, 2×2×2 k-mesh) on 4 vCPUs (AMD EPYC), summing to 61 min.", "r²SCAN DFPT permittivity and Born charges with their ground state (8 atoms, 245 k-points, further k-points of its own for the field's response): 72 s on 16 vCPUs (AMD EPYC).", "phono3py and FourPhonon, phonon Boltzmann transport with three-phonon scattering and randomly sampled four-phonon processes, after a fit of force constants to given forces (8 atoms, 980 three-phonon q-points): 3.4 min on 16 vCPUs (Intel Xeon).", "Together these used 10 vCPU-hours."]}}